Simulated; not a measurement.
{"title": "Hf dissolved in ε-TaN", "series": ["Guests in ε-TaN, on the Ta site", "Hf in conducting nitrides, on a metal's site"], "method": "Plane-wave PAW DFT in our DFT code, in a neutral periodic cell of the ideal crystal, of fixed size, at 0 K, with no zero-point energy or spin–orbit coupling. The learned potential PET-OMat-S 1.0 proposed starting structures, and gives none of the values. r²SCAN relaxed them with quicker settings: a 2×2×2 k-mesh, a smearing of 0.2 eV, coarser grids, larger cores for a host's late metals, and plane waves that fade out around 390 eV. r²SCAN's energies are single points at those structures, on a 5×4×4 mesh (interpolated from a coarser one) with that cutoff at 510 eV and a search for lower electronic and magnetic states, and are extrapolated from a smearing of 0.1 eV to none. PBEsol, RPBE and optB86b-vdW gave single points on the coarse mesh, with spin only where r²SCAN has moments and with those structures stretched to each one's own lattice, and take r²SCAN's correction for the mesh. Tantalum has 13 valence electrons.", "definitions": "A solution energy is that of putting one guest atom in the crystal, and is positive where that costs energy. The guest comes from hexagonal close-packed Hf. A removed host atom goes to a reservoir at either of two limits. Each is where the host meets that pure element (body-centred cubic Ta; N₂ gas) or, if that comes first, where the other element's vacancies cost nothing. Each method has its own limits, which are named as in r²SCAN. These are outer bounds, which ignore antisites, the host's other compounds and any that the guest would form. A relaxation volume is by how much the defect would swell the crystal at a fixed shape (which the bulk modulus also assumes), from the cell's pressure. The strain energy is roughly what that swelling would take off the solution energy, and hasn't been taken off. A route's highest saddle includes the making of any vacancy, and so is its activation energy in equilibrium, along its easiest direction. Routes and sites that aren't listed aren't compared, and may be lower.", "known_errors": "These solution energies haven't been checked against measurements. In compounds, activation energies were on average 51% off the measured ones, and 9 of 10 were too high. That misses our mark for the values. In tests, a final mesh 1.6 times as dense moved 9 solution energies by 0.03 eV on average (0.9% of their size, and 0.06 eV at most). Cells of twice the size moved 15 solution energies by 0.05 eV on average (1.4% of their size, and 0.19 eV at most). VASP in our DFT code's place moved 9 solution energies by 0.01 eV on average (0.3% of their size, and 0.03 eV at most).", "doubts": ["Some of these results are doubtful; see the notes after them."], "host": {"name": "ε-TaN", "structure": "the hexagonal ε phase", "space_group": "P-62m (189)", "r²SCAN lattice constants, Å": [5.201, 5.201, 2.909], "r²SCAN bulk modulus, GPa": 324, "supercell": "270 sites, at least 14.55 Å from their images", "formation energy, eV per atom": {"r²SCAN": -1.35, "PBEsol": -1.34, "RPBE": -0.98, "optB86b-vdW": -1.34}, "r²SCAN mean Bader charges, e": {"Ta": 1.72, "N": -1.72}, "r²SCAN chemical potentials, in eV from the pure elements'": {"Ta-rich": {"Ta": 0.0, "N": -2.7}, "N-rich": {"Ta": -2.7, "N": 0.0}}}, "sites": {"on the Ta site": {"solution energy, eV": {"against pure Ta": {"r²SCAN": -1.5, "PBEsol": -1.39, "RPBE": -1.36, "optB86b-vdW": -1.43}, "Ta-rich": {"r²SCAN": -1.5, "PBEsol": -1.39, "RPBE": -1.36, "optB86b-vdW": -1.43}, "N-rich": {"r²SCAN": -4.2, "PBEsol": -4.08, "RPBE": -3.33, "optB86b-vdW": -4.11}}, "agreement": "r²SCAN, PBEsol, RPBE and optB86b-vdW put its value against pure Ta from -1.50 to -1.36 eV, a spread of 9% of r²SCAN's value.", "in r²SCAN": {"guest's nearest atoms' distances, Å": {"N": [2.2, 2.2, 2.2, 2.2, 2.2, 2.2]}, "guest's Bader charge, e": 2.04, "guest's Bader volume, Å³": 10.6, "guest's moment, μB": 0.0, "relaxation volume, Å³": 2.1, "those distances in the perfect crystal, Å": {"N": [2.16, 2.16, 2.16, 2.16, 2.16, 2.16]}, "guest's distance from the site, Å": 0.0, "largest move of a host atom, Å": 0.04, "strain energy of the fixed cell, eV": 0.0, "atoms around the guest (x y z from it, Å)": "N -0.56 -1.52 -1.48; N -0.56 -1.52 1.48; N 1.60 0.28 -1.48; N 1.60 0.28 1.48; N -1.04 1.25 -1.48; N -1.04 1.25 1.48; Ta 0.00 0.00 -2.91; Ta 0.00 0.00 2.91; Ta 0.00 -3.01 0.00; Ta 2.60 1.51 0.00; Ta -2.61 1.50 0.00; Ta 2.60 -1.50 -1.46; Ta 2.60 -1.50 1.46; Ta -2.60 -1.50 -1.46; Ta -2.60 -1.50 1.46; Ta 0.00 3.01 -1.46; Ta 0.00 3.01 1.46", "each Wyckoff site's energy over the lowest, with the quicker settings, eV": [["1a", 0.52], ["2d", 0.0]]}}}, "compared": {"Ta-rich": {"each route's highest saddle over the guest on its lowest site, eV": {"by Ta vacancies": {"r²SCAN": 6.58, "PBEsol": 6.81, "RPBE": 5.75, "optB86b-vdW": 6.56}}}, "N-rich": {"each route's highest saddle over the guest on its lowest site, eV": {"by Ta vacancies": {"r²SCAN": 3.88, "PBEsol": 4.13, "RPBE": 3.78, "optB86b-vdW": 3.88}}}}, "notes_on_the_results": {"doubts": ["The route by Ta vacancies has doubts, which its own record lists."]}, "run_times": ["r²SCAN relaxation of the perfect supercell, in our DFT code (270 atoms): 568 s on 16 vCPUs (AMD EPYC).", "r²SCAN single points at the full cutoff, on the fine mesh with a search for lower electronic states, and on the coarse mesh, in our DFT code (270 atoms): 63 s on one H200.", "single points in PBEsol, RPBE, optB86b-vdW, in our DFT code (270 atoms): 1,193 s on 8 vCPUs (AMD EPYC).", "relaxations of a reference crystal or molecule in each functional, in our DFT code, 8 runs (1 to 6 atoms): 5 to 84 s each on 8 vCPUs (AMD EPYC, Intel Xeon).", "a search for single sites' forms with the learned potential PET-OMat-S 1.0, which only proposes structures (270 atoms): 317 s on 4 vCPUs (AMD EPYC).", "r²SCAN relaxations of one site, in our DFT code (270 atoms): 653 s on 8 vCPUs (AMD EPYC).", "r²SCAN single points at the full cutoff, on the fine mesh with a search for lower electronic states, and on the coarse mesh, in our DFT code (270 atoms): 95 s on one H100.", "single points in PBEsol, RPBE, optB86b-vdW, in our DFT code (270 atoms): 21 s on one H100."]}